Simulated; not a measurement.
{"formula": "Y4(Te4O10)(SO4)4", "space_group": "P-1", "property": "spin–orbit splittings at the band edges", "method": {"name": "r²SCAN with spin–orbit coupling", "program": "dft", "known_error": "In our tests on 11 semiconductors with no atom heavier than tellurium, r²SCAN's split-off energies were typically 5% under the measured ones (in Carrier and Wei, arXiv:cond-mat/0403409), while its gaps are usually too narrow, and its spin splittings have had only one test against measurement (Sakano et al., arXiv:1205.3005)."}, "notes": ["The bands, and so the gap, were made self-consistent with spin–orbit coupling, with no atom moved.", "The crystal has an inversion, which with time reversal keeps every level twofold, so no band's spins are split.", "Coordinates of k are in the reciprocal axes of the conventional cell.", "The remaining notes are on the crystal's structure and ground state.", "The gap in r²SCAN is typically 20 to 30% too narrow, by our tests."], "structure": {"cell": {"a": 5.409, "b": 8.323, "c": 13.387, "alpha": 88.66, "beta": 87.47, "gamma": 72.68}, "sites": [["Y", "2i", 0.0947, 0.2302, 0.3794], ["Y", "2i", 0.235, 0.2239, 0.8737], ["Te", "2i", 0.4484, 0.5724, 0.3626], ["Te", "2i", 0.458, 0.4465, 0.1157], ["S", "2i", 0.1115, 0.0852, 0.1261], ["S", "2i", 0.2688, 0.0786, 0.6213], ["O", "2i", 0.0487, 0.1886, 0.2176], ["O", "2i", 0.1069, 0.9788, 0.8939], ["O", "2i", 0.1316, 0.588, 0.1318], ["O", "2i", 0.1472, 0.1652, 0.7137], ["O", "2i", 0.1543, 0.9458, 0.5967], ["O", "2i", 0.154, 0.1965, 0.0439], ["O", "2i", 0.2204, 0.2065, 0.5396], ["O", "2i", 0.2581, 0.5638, 0.5781], ["O", "2i", 0.3087, 0.4033, 0.3314], ["O", "2i", 0.3498, 0.9449, 0.1393], ["O", "2i", 0.3918, 0.4065, 0.9623], ["O", "2i", 0.4114, 0.4202, 0.773], ["O", "2i", 0.45, 0.9922, 0.3669]], "relaxed_in": "r²SCAN", "starting_structure": "a guess, made by putting other elements into another crystal's structure, and relaxing or resizing it with learned potentials"}, "values": {"r²SCAN_gap_without_the_coupling_eV": 4.22, "r²SCAN_gap_with_the_coupling_eV": 4.19, "valence_top_at": "near k = (0.42, 0.25, −0.13)", "conduction_bottom_at": "near k = (0.46, 0.33, 0)", "valence_spin_splitting_meV": 0, "valence_spin_splitting_coefficient_α_eV_Å": 0, "conduction_spin_splitting_meV": 0, "conduction_spin_splitting_coefficient_α_eV_Å": 0}, "ground_state": {"method": "r²SCAN", "program": "dft", "energy_above_hull_meV_per_atom": 0, "magnetic_order": "none"}, "notes_on_the_results": {"notes": ["Without the coupling, neither edge is a threefold level that lies clear of the other bands, so no split-off energy is given."]}, "run_times": {"this_property": ["r²SCAN+SOC single point with band energies (38 atoms, 24 k-points, with a search for the band edges over many further k-points): 45 s on 16 vCPUs (AMD EPYC)."]}}